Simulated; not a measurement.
{"series": "Responses to fields and strains: Fluorite oxides with 2 Ti on cation sites, in a cell of 32 formula units, as a (001) film at +2% strain", "what_changes": "the host", "about": "These values are gathered from the members' own records, and the series may have further members that aren't given here. A pair of members is compared in the methods that have both. The methods disagree on it if two put it in opposite orders, each by more than any stated margin, and it's otherwise too close to tell if one is within that margin. Signs are counted likewise. A percentage is null where the mean size is within the margin. Agreement between methods doesn't show that they're right.", "quantities": [{"quantity": "the polar phase's static permittivity normal to the film", "methods_and_checks": ["DFT, for one domain at 0 K, from structures that the learned potential PET-MAD proposed. Each functional has its own relaxations. Against measurements, the static permittivity of stress-free cells in r²SCAN+rVV10 had errors of −31 to +145% (8 values) in HfO2 and its alloys and −11 to +27% (6 values) in ZrO2 and its alloys."], "members": [{"member": "Hf0.5Zr0.5O2", "r²SCAN+rVV10": 28.6, "r²SCAN": 30.6, "PBEsol": 29.7, "LDA": 27.6}, {"member": "HfO2", "r²SCAN+rVV10": 26.1, "r²SCAN": 27.9, "PBEsol": 27.4, "LDA": 25.5}, {"member": "ZrO2", "r²SCAN+rVV10": 31.8, "r²SCAN": 34.0, "PBEsol": 32.7, "LDA": 30.2}], "agreement": {"margin": 0.3, "all methods": {"on_each_member's_sign": {"agree": 3, "disagree": 0}, "on_each_pair's_order": {"agree": 3, "disagree": 0}}, "r²SCAN against r²SCAN+rVV10": {"on_each_member's_sign": {"agree": 3, "disagree": 0}, "on_each_pair's_order": {"agree": 3, "disagree": 0}, "mean_difference": 2.0, "mean_absolute_difference_as_percent_of_the_mean_size": 6.9, "mean_absolute_difference_in_changes_between_members_as_percent_of_their_mean_size": 7.0}, "PBEsol against r²SCAN+rVV10": {"on_each_member's_sign": {"agree": 3, "disagree": 0}, "on_each_pair's_order": {"agree": 3, "disagree": 0}, "mean_difference": 1.1, "mean_absolute_difference_as_percent_of_the_mean_size": 3.8, "mean_absolute_difference_in_changes_between_members_as_percent_of_their_mean_size": 7.0}, "LDA against r²SCAN+rVV10": {"on_each_member's_sign": {"agree": 3, "disagree": 0}, "on_each_pair's_order": {"agree": 3, "disagree": 0}, "mean_difference": -1.07, "mean_absolute_difference_as_percent_of_the_mean_size": 3.7, "mean_absolute_difference_in_changes_between_members_as_percent_of_their_mean_size": 17.5}}}, {"quantity": "the polar phase's e33, in C/m²", "methods_and_checks": ["DFT, for one domain at 0 K, from structures that the learned potential PET-MAD proposed. Each functional has its own relaxations. Signs are for an axis along the polarisation, as counted from the fluorite structure. This quantity wasn't checked against measurements in HfO2 or ZrO2."], "members": [{"member": "Hf0.5Zr0.5O2", "r²SCAN+rVV10": -2.26, "r²SCAN": -2.31, "PBEsol": -2.15, "LDA": -2.47}, {"member": "HfO2", "r²SCAN+rVV10": -2.21, "r²SCAN": -2.28, "PBEsol": -2.13, "LDA": -2.39}, {"member": "ZrO2", "r²SCAN+rVV10": -2.28, "r²SCAN": -2.24, "PBEsol": -2.18, "LDA": -2.52}], "agreement": {"margin": 0.015, "all methods": {"on_each_member's_sign": {"agree": 3, "disagree": 0}, "on_each_pair's_order": {"agree": 1, "disagree": 2}}, "r²SCAN against r²SCAN+rVV10": {"on_each_member's_sign": {"agree": 3, "disagree": 0}, "on_each_pair's_order": {"agree": 1, "disagree": 2}, "mean_difference": -0.0267, "mean_absolute_difference_as_percent_of_the_mean_size": 2.4, "mean_absolute_difference_in_changes_between_members_as_percent_of_their_mean_size": 157.1}, "PBEsol against r²SCAN+rVV10": {"on_each_member's_sign": {"agree": 3, "disagree": 0}, "on_each_pair's_order": {"agree": 3, "disagree": 0}, "mean_difference": 0.0967, "mean_absolute_difference_as_percent_of_the_mean_size": 4.3, "mean_absolute_difference_in_changes_between_members_as_percent_of_their_mean_size": 42.9}, "LDA against r²SCAN+rVV10": {"on_each_member's_sign": {"agree": 3, "disagree": 0}, "on_each_pair's_order": {"agree": 3, "disagree": 0}, "mean_difference": -0.21, "mean_absolute_difference_as_percent_of_the_mean_size": 9.3, "mean_absolute_difference_in_changes_between_members_as_percent_of_their_mean_size": 85.7}}}, {"quantity": "the polar phase's d33 with its plane clamped, in pm/V", "methods_and_checks": ["DFT, for one domain at 0 K, from structures that the learned potential PET-MAD proposed. Each functional has its own relaxations. Signs are for an axis along the polarisation, as counted from the fluorite structure. This quantity wasn't checked against measurements in HfO2 or ZrO2."], "members": [{"member": "Hf0.5Zr0.5O2", "note": "Its own record lists a doubt. The polar phase's softest strain has a modulus of 56 GPa in r²SCAN+rVV10, 38 GPa in r²SCAN, 53 GPa in PBEsol and 63 GPa in LDA, so the constants d that involve it are uncertain.", "r²SCAN+rVV10": -6.42, "r²SCAN": -6.71, "PBEsol": -6.4, "LDA": -7.3}, {"member": "HfO2", "r²SCAN+rVV10": -6.15, "r²SCAN": -6.45, "PBEsol": -6.21, "LDA": -6.89}, {"member": "ZrO2", "note": "Its own record lists a doubt. The polar phase's softest strain has a modulus of 52 GPa in r²SCAN+rVV10, 33 GPa in r²SCAN, 50 GPa in PBEsol and 60 GPa in LDA, so the constants d that involve it are uncertain.", "r²SCAN+rVV10": -6.68, "r²SCAN": -6.75, "PBEsol": -6.63, "LDA": -7.7}], "agreement": {"margin": 0.05, "all methods": {"on_each_member's_sign": {"agree": 3, "disagree": 0}, "on_each_pair's_order": {"agree": 2, "disagree": 0, "too_close_to_tell": 1}}, "r²SCAN against r²SCAN+rVV10": {"on_each_member's_sign": {"agree": 3, "disagree": 0}, "on_each_pair's_order": {"agree": 2, "disagree": 0, "too_close_to_tell": 1}, "mean_difference": -0.22, "mean_absolute_difference_as_percent_of_the_mean_size": 3.4, "mean_absolute_difference_in_changes_between_members_as_percent_of_their_mean_size": 43.4}, "PBEsol against r²SCAN+rVV10": {"on_each_member's_sign": {"agree": 3, "disagree": 0}, "on_each_pair's_order": {"agree": 3, "disagree": 0}, "mean_difference": 0.00333, "mean_absolute_difference_as_percent_of_the_mean_size": 0.7, "mean_absolute_difference_in_changes_between_members_as_percent_of_their_mean_size": 20.8}, "LDA against r²SCAN+rVV10": {"on_each_member's_sign": {"agree": 3, "disagree": 0}, "on_each_pair's_order": {"agree": 3, "disagree": 0}, "mean_difference": -0.88, "mean_absolute_difference_as_percent_of_the_mean_size": 13.7, "mean_absolute_difference_in_changes_between_members_as_percent_of_their_mean_size": 52.8}}}, {"quantity": "the monoclinic phase's static permittivity normal to the film, with its long axis (when stress-free) in the film's plane and its twofold axis in the film's plane", "methods_and_checks": ["DFT, for one domain at 0 K, from structures that the learned potential PET-MAD proposed. Each functional has its own relaxations. Against measurements, the static permittivity of stress-free cells in r²SCAN+rVV10 had errors of −31 to +145% (8 values) in HfO2 and its alloys and −11 to +27% (6 values) in ZrO2 and its alloys."], "members": [{"member": "Hf0.5Zr0.5O2", "r²SCAN+rVV10": 22.9, "r²SCAN": 23.6, "PBEsol": 23.9, "LDA": 22.5}, {"member": "HfO2", "r²SCAN+rVV10": 21.5, "r²SCAN": 22.2, "PBEsol": 22.6, "LDA": 21.5}, {"member": "ZrO2", "r²SCAN+rVV10": 24.5, "r²SCAN": 25.4, "PBEsol": 25.1, "LDA": 23.5}], "agreement": {"margin": 0.2, "all methods": {"on_each_member's_sign": {"agree": 3, "disagree": 0}, "on_each_pair's_order": {"agree": 3, "disagree": 0}}, "r²SCAN against r²SCAN+rVV10": {"on_each_member's_sign": {"agree": 3, "disagree": 0}, "on_each_pair's_order": {"agree": 3, "disagree": 0}, "mean_difference": 0.767, "mean_absolute_difference_as_percent_of_the_mean_size": 3.3, "mean_absolute_difference_in_changes_between_members_as_percent_of_their_mean_size": 6.7}, "PBEsol against r²SCAN+rVV10": {"on_each_member's_sign": {"agree": 3, "disagree": 0}, "on_each_pair's_order": {"agree": 3, "disagree": 0}, "mean_difference": 0.9, "mean_absolute_difference_as_percent_of_the_mean_size": 3.9, "mean_absolute_difference_in_changes_between_members_as_percent_of_their_mean_size": 16.7}, "LDA against r²SCAN+rVV10": {"on_each_member's_sign": {"agree": 3, "disagree": 0}, "on_each_pair's_order": {"agree": 3, "disagree": 0}, "mean_difference": -0.467, "mean_absolute_difference_as_percent_of_the_mean_size": 2.0, "mean_absolute_difference_in_changes_between_members_as_percent_of_their_mean_size": 33.3}}}]}